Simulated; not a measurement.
{"formula": "Rh3InAl2", "space_group": "P4/mmm", "property": "electric field gradients and quadrupole couplings", "method": {"name": "r²SCAN", "program": "dft", "known_error": "In our tests on 74 crystals, 83 quadrupole couplings of various elements lay typically 10% from the measured ones, and within 25% four times in five, though small ones can be far off."}, "notes": ["The gradients are for atoms at rest. Vzz is the tensor's principal value of largest size. A coupling is the size of eQVzz/h, for the isotope's tabulated quadrupole moment Q (Stone, IAEA, INDC(NDS)-0833, 2021). A site's number counts its element's sites in the structure's order.", "Spin–orbit coupling is left out, which can move the gradients at and beside In. In our tests it moved some heavy elements' by next to nothing, and Bi's in Bi₂Se₃ by over half."], "caution": "Some of these results are doubtful; see the notes after them.", "values": {"sites": {"Rh1": {"Vzz_1e21_V_per_m2": null}, "Rh2": {"Vzz_1e21_V_per_m2": 2.15, "asymmetry": 0.0}, "In": {"Vzz_1e21_V_per_m2": -5.25, "asymmetry": 0.0, "isotope": "115In", "quadrupole_coupling_size_MHz": 98.0, "highest_NQR_line_MHz": 16.3}, "Al": {"Vzz_1e21_V_per_m2": -0.09, "asymmetry": 0.0, "Vzz_axis": "along c", "isotope": "27Al", "quadrupole_coupling_size_MHz": 0.31, "highest_NQR_line_MHz": 0.093}}}, "structure": {"cell": {"a": 2.979, "c": 9.674}, "sites": [["Rh", "1a", 0, 0, 0], ["Rh", "2g", 0, 0, 0.3061], ["In", "1d", 0.5, 0.5, 0.5], ["Al", "2h", 0.5, 0.5, 0.1567]], "relaxed_in": "r²SCAN", "starting_structure": "a calculated one from the Alexandria database"}, "ground_state": {"method": "r²SCAN", "program": "dft", "energy_above_hull_meV_per_atom": 12, "magnetic_order": "none"}, "notes_on_the_results": {"notes": ["In 10²¹ V/m², Vzz comes out as −0.31 (asymmetry 0.00) at Rh1. That isn't given as a value, since it changes much with the k-points.", "At Al, a coarser mesh of k-points changes the gradient by 9%.", "By Löwdin's projections, Al's p orbital along the axis of Vzz holds 0.73 electrons, and the two across it 0.71 each on average. These counts move charge from anions to cations, so they compare only between sites with like neighbours, and to about 0.03 electron. In our tests an imbalance of under 0.2 electron followed the gradient poorly.", "At Rh2 and In, a coarser mesh of k-points may change the gradient by up to a quarter, or by 0.04 × 10²¹ V/m² where it is small."]}, "run_times": {"this_property": ["r²SCAN single point with electric field gradients (6 atoms, 4,332 k-points): 8 s on 16 vCPUs (AMD EPYC).", "r²SCAN single point with electric field gradients (6 atoms, 2,250 k-points): 19 s on 4 vCPUs (AMD EPYC).", "r²SCAN single point (6 atoms, 1,014 k-points): 11 s on 4 vCPUs (AMD EPYC).", "Together these used 4.1 vCPU-minutes."]}}